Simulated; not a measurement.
{"formula": "Li2FeCr(PO4)2", "space_group": "P2_1/m", "property": "band gap", "method": {"name": "HSE06, without phonons or spin–orbit coupling", "program": "dft", "known_error": "In our tests on 44 magnetic insulators of 3d metals, HSE06 missed the measured gap, mostly an edge of absorption, by 0.7 eV on average, and was usually too wide."}, "notes": ["HSE06's band edges were sought on its k-mesh, at points where the ground state's bands lie at or near their edges, and where its own levels pointed to a narrower gap. So a place that symmetry doesn't fix is usually taken from those bands, and is only rough.", "Excitations within a partly filled d shell can absorb light far below this gap.", "Coordinates of k are in the reciprocal axes of the conventional cell.", "The remaining notes are on the crystal's structure and ground state.", "r²SCAN+U can choose the wrong magnetic order, or give one to a crystal that really has none."], "caution": "The crystal's structure or ground state is in some doubt; see the notes after the results.", "values": {"band_gap_eV": 3.55, "gap_type": "indirect, but nearly direct", "valence_top_at": "zone-boundary point k = (0, 0.5, 0.5)", "conduction_bottom_at": "near k = (0.25, 0.5, 0.39)", "least_direct_gap_eV": 3.57, "least_direct_gap_at": "near k = (0.2, 0.5, −0.5)", "sizes_of_the_largest_moments_within_atomic_spheres_μB": {"Fe": 3.47, "Cr": 3.23}}, "structure": {"cell": {"a": 4.71, "b": 5.876, "c": 10.687, "beta": 91.84}, "sites": [["Li", "2a", 0, 0, 0], ["Li", "2d", 0.5, 0, 0.5], ["Fe", "2e", 0.014, 0.25, 0.7204], ["Cr", "2e", 0.5161, 0.25, 0.2255], ["P", "2e", 0.5844, 0.25, 0.9005], ["P", "2e", 0.9232, 0.25, 0.4132], ["O", "2e", 0.2429, 0.25, 0.4194], ["O", "2e", 0.2602, 0.25, 0.8974], ["O", "2e", 0.7188, 0.25, 0.0329], ["O", "2e", 0.7878, 0.25, 0.5422], ["O", "4f", 0.2106, 0.5452, 0.6626], ["O", "4f", 0.2887, 0.54, 0.1688]], "relaxed_in": "r²SCAN+U (U = 2.5 eV on Fe and 1 eV on Cr)", "starting_structure": "a calculated one from the Materials Project"}, "ground_state": {"method": "r²SCAN+U", "program": "dft", "energy_above_hull_meV_per_atom": 43, "band_gap_eV": 1.7, "magnetic_order": "antiferromagnetic"}, "notes_on_the_results": {"notes": ["The remaining notes are on the crystal's structure and ground state.", "The lowest calculated mixture of competing phases rests on the fitted energy of Fe, with which that metal's compounds are usually off by 0.1 eV for each of its atoms, and seldom by over 0.3. Alloys and other metal-rich compounds of Fe are left out in r²SCAN+U, and one of them might lower the mixture."]}, "run_times": {"this_property": ["HSE06 single point with band energies (28 atoms, 30 k-points, bands at 7 k-points, spin-polarised): 2.8 min on 16 vCPUs (Intel Xeon)."]}}